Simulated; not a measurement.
{"formula": "Sr2TiO4", "space_group": "I4/mmm", "property": "relaxed structure and ground state", "method": {"name": "PBE0", "program": "dft", "in_general": "The crystal is relaxed with density functional theory in a plane-wave PAW code, using PBE0, a hybrid functional with a quarter of exact exchange, with spin. DFT starts from a learned potential's guess (PET-MAD or PET-OMat) where that lies near the starting structure, and from the starting structure too where the guess goes far. A few collinear magnetic orders are tried wherever a moment survives, and the relaxation keeps the starting symmetry unless such an order lowers it. All this is at 0 K, for perfectly ordered crystals, without zero-point energy, spin–orbit coupling, a Hubbard U or long-range dispersion forces. Here r²SCAN relaxes each crystal first and searches its magnetic orders. PBE0 then relaxes it again on a coarser k-mesh, and its energy is corrected to the usual mesh by the change that r²SCAN shows between the two. In HSE06, where we tested it, that leaves an error of about 2 meV per atom in an insulator, and up to 20 in a metal. Where both functionals give a crystal no moments and a gap of over 0.15 eV, and r²SCAN shows that the coarser mesh displaces its structure, that is corrected in the same way."}, "values": {"volume_Å3_per_atom": 13.49, "density_g_per_cm3": 5.05, "band_gap_eV": 4.31, "least_direct_gap_eV": 4.5, "magnetic_order": "none"}, "structure": {"cell": {"a": 3.881, "c": 12.544}, "sites": [["Sr", "4e", 0, 0, 0.3546], ["Ti", "2a", 0, 0, 0], ["O", "4c", 0, 0.5, 0], ["O", "4e", 0, 0, 0.1573]], "relaxed_in": "PBE0", "starting_structure": "a measured one from the Crystallography Open Database", "before_relaxation": {"space_group": "I4/mmm", "cell": {"a": 3.884, "c": 12.6}, "sites": [["Sr", "4e", 0, 0, 0.355], ["Ti", "2a", 0, 0, 0], ["O", "4c", 0, 0.5, 0], ["O", "4e", 0, 0, 0.152]]}}, "measured": ["Measured at an unlisted temperature: a = 3.884 Å and c = 12.600 Å (Miwa et al., Journal of the European Ceramic Society, 2007; COD 1517788). The relaxed volume is 0.6% smaller. In the measured cell, the relaxed fractional coordinates put every atom within 0.07 Å of its measured place."], "notes_on_the_results": {"notes": ["Relaxed Sr₂TiO₄: space group I4/mmm, 7 atoms in the primitive cell, 13.49 Å³ per atom, 5.05 g/cm³", "Neighbours: Sr has 9 O (1 at 2.48, 4 at 2.66 and 4 at 2.75 Å). Ti has 6 O (4 at 1.94 and 2 at 1.97 Å) [TiO₆ octahedron]. O1 has 2 Ti at 1.94 Å (180° apart) and 4 Sr at 2.66 Å. O2 has 1 Ti at 1.97 Å and 5 Sr (1 at 2.48 and 4 at 2.75 Å). The shortest Sr–Ti distance is 3.29 Å, Sr–Sr 3.65 Å and Ti–Ti 3.88 Å.", "Formation energy: −3.185 eV per atom, from fcc Sr (space group Fm-3m), ω-Ti (space group P6/mmm; PBE0 puts this form 12 meV per atom lower than hcp Ti) and O₂ molecules.", "Magnetism: no moments.", "r²SCAN had relaxed the crystal to 13.59 Å³ per atom.", "Band gap (PBE0): 4.31 eV, indirect, from the zone-boundary point k = (0.5, 0.5, 0) to Γ. The least direct gap is 4.50 eV, at Γ. On this structure r²SCAN's gap is 2.47 eV, and its least direct gap is 2.64 eV. Here k is in the reciprocal axes of the conventional cell."]}, "run_times": {"this_calculation": ["r²SCAN single point, 4 runs (7 atoms): from 2 s (75 k-points) to 8 s (100 k-points, spin-polarised) on 4 vCPUs, summing to 16 s.", "r²SCAN relaxation (7 atoms, 100 k-points, 5 steps): 25 s on 4 vCPUs (Intel Xeon).", "PBE0 relaxation (7 atoms, 75 k-points, 6 steps): 56 s on 16 vCPUs (Intel Xeon).", "r²SCAN single point with band energies, 2 runs (7 atoms, 100 k-points): 4 s (bands at 65 k-points) and 8 s (bands at 7 k-points) on 4 vCPUs.", "PBE0 single point with band energies (7 atoms, 147 k-points, bands at 4 k-points): 22 s on 16 vCPUs (Intel Xeon).", "Together these used 24 vCPU-minutes."]}}